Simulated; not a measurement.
{"formula": "La2Au2In", "space_group": "P4/mbm", "property": "orbital make-up of the electronic states", "method": {"name": "r²SCAN, with Löwdin's projections of the states", "program": "our DFT code", "known_error": "In our tests on 61 crystals, our DFT code and VASP agreed within 0.05 eV on a centre and 1 point on a share nine times in ten, but another choice of orbitals often changes a share by 10 to 60% of itself, and typically moves a centre by 0.1 eV, or by 0.3 for an early metal's d and 0.7 for a metal's p."}, "notes": ["Our DFT code projects the states on free atoms' orbitals, made orthogonal by Löwdin's method, and our own script averages over energy, so counts and shares are approximate.", "A shell's centre is the mean energy of the middle 80% of its filled states, over all its element's atoms, and its marks are the means around their 10% and 90% points. Its count includes its share of the bonds, so a formally empty shell has one too.", "Energies are from the Fermi level, and states are counted down to −12 eV, or −17 for La 5d, In 5s and In 5p. A shell may have gaps between its marks, so its centre is a mean and needn't be a level. Weight in a distant band can pull a mark far out, and the centre too.", "Densities of states are of both spins, and are converged to about 5%, except beside narrow peaks and in dips. Those at the Fermi level are averaged over about 0.1 eV, so beside a steep edge they take in its tail.", "The rest of the states lies in shells that aren't named, such as most elements' outer s, or in no orbital, as between the atoms. Most metals' empty p shells aren't projected on, so their neighbours' counts and shares take in part of that weight.", "The d shell of La is wide enough to take in part of the neighbours' states, so its weight in the filled states and at the Fermi level can be too high.", "The f shell of La is empty in the free atom, so its count is mixed in from other states, and its weight in the filled states and at the Fermi level depends much on the projection.", "These states are calculated without spin–orbit coupling, which would split Au 5d and In 5p."], "values": {"filled_shells": {"La 5d": {"electrons_per_atom": 2.2, "centre_eV": -2.49, "lower_mark_eV": -5.8, "upper_mark_eV": -0.2}, "La 4f": {"electrons_per_atom": 0.2, "centre_eV": -2.1, "lower_mark_eV": -5.3, "upper_mark_eV": -0.2}, "Au 5d": {"electrons_per_atom": 9.5, "centre_eV": -5.06, "lower_mark_eV": -5.9, "upper_mark_eV": -4.3}, "In 5s": {"electrons_per_atom": 1.3, "centre_eV": -5.23, "lower_mark_eV": -6.7, "upper_mark_eV": -2.4}, "In 5p": {"electrons_per_atom": 2.2, "centre_eV": -1.76, "lower_mark_eV": -5.0, "upper_mark_eV": -0.3}}, "states_at_the_fermi_level_per_eV_per_atom": 0.68, "mean_states_per_eV_per_atom_in_ranges_from_the_fermi_level": {"−1.5 to 0 eV": 0.61, "−0.3 to 0 eV": 0.73, "0 to 0.3 eV": 0.58, "0 to 1.5 eV": 0.69}, "shares_at_the_fermi_level_percent": {"La 5d": 55, "In 5p": 18, "La 4f": 7, "Au 5d": 4, "In 5s": 1, "the rest": 16}, "states_at_the_fermi_level_per_eV_per_atom_of_its_element": {"La 5d": 0.93, "La 4f": 0.11, "Au 5d": 0.06, "In 5s": 0.03, "In 5p": 0.61}}, "structure": {"cell": {"a": 8.183, "c": 3.994}, "sites": [["La", "4g", 0.1748, 0.6748, 0], ["Au", "4h", 0.3739, 0.8739, 0.5], ["In", "2b", 0, 0, 0.5]], "relaxed_in": "r²SCAN", "starting_structure": "a calculated one from the Alexandria database"}, "ground_state": {"method": "r²SCAN", "program": "our DFT code", "energy_above_hull_meV_per_atom": 0, "magnetic_order": "none"}, "notes_on_the_results": {"notes": ["Within 1.5 eV of the Fermi level the density of states, per eV and atom and averaged over about 0.1 eV, is highest (1.07) at +1.15 eV. It stays above half of that from −1.13 to +1.28 eV. Within 1.5 eV of the Fermi level it is lowest (0.27) at the lower end of that range."]}, "run_times": {"this_property": ["Our DFT code, r²SCAN single point with density of states (10 atoms, 225 k-points, 1,088-point k-mesh for the density of states): 26 s on 16 vCPUs (AMD EPYC)."]}}